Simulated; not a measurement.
{"formula": "Tl2Nb6VCl18", "space_group": "R-3", "property": "lattice thermal conductivity", "of": {"temperature_K": 300}, "method": {"name": "the phonons' Boltzmann equation with three-phonon, four-phonon and isotope scattering but none by spins, and wave-like tunnelling between branches, on forces from r²SCAN+U", "program": "The DFT code, phono3py 4.13 and FourPhonon 1.3, with our own scripts for the force constants", "known_error": "In our test of r²SCAN near 300 K on 44 crystals that are bonded in three dimensions, it lay typically 13% above single crystals' measured values and 50% above polycrystals', and one in ten was off by a factor of 2. None of those was a metal or a magnet, or held hydrogen."}, "notes": ["The conductivity is a mean over directions, for the perfect lattice as it is at 0 K, whether or not that survives to this temperature.", "The force constants were fitted to the forces in 52 randomly displaced supercells, with Born charges found by perturbation theory with PBEsol+U, on the crystal as relaxed in that, with a U of 2.4 eV on V.", "The forces are those of the ferromagnetic state that was calculated, at 0 K. Heat that the spins carry is left out, and so is their scattering of phonons. That scattering would lower the lattice's part, above all where the spins are disordered. In our test at 300 K, MnF₂, MnO and MnTe, and NiO and Fe₂O₃ with a U, came out at 0.7 to 1.4 times their measured conductivities, but Cr₂O₃ at 3.4 times.", "The strongest bonds set the cubic forces' share, which says little of a loosely held atom.", "The carriers' medians are weighted by the heat that each mode carries, and that of the free path needn't be the product of the other two. These medians follow whichever modes still carry the heat, so more scattering can raise them.", "Branches are counted from the lowest at each wavevector.", "The phonons' mesh has 225 wavevectors, and a listed mode's share of the heat is that of all its equivalent wavevectors together. The modes nearest Γ also stand for the longer waves that the mesh misses, so their shares, and those of the lowest frequencies, depend on the mesh. The four-phonon rates are sampled at random, so the lifetime and share of a mode that is scattered mostly that way can be far off.", "Tunnelling between branches is in the conductivity, and is left out of the shares of the heat and of the medians.", "The heat capacity and the diffusivity too are the vibrations' alone.", "Wavevectors q are in the reciprocal axes of the conventional cell.", "The vibrations are calculated without spin–orbit coupling, which can shift them with such heavy atoms.", "The remaining notes are on the crystal's structure and ground state.", "In our tests on five chlorides and bromides, the gap in r²SCAN with a U was up to 1.5 eV too narrow.", "r²SCAN+U can choose the wrong magnetic order, or give one to a crystal that really has none."], "caution": "The crystal's structure or ground state is in some doubt; see the notes after the results.", "structure": {"cell": {"a": 9.202, "c": 25.345}, "sites": [["Tl", "6c", 0, 0, 0.278], ["Nb", "18f", 0.0439, 0.2016, 0.547], ["V", "3a", 0, 0, 0], ["Cl", "18f", 0.029, 0.2409, 0.9419], ["Cl", "18f", 0.0482, 0.2442, 0.1675], ["Cl", "18f", 0.0508, 0.2364, 0.389]], "relaxed_in": "r²SCAN+U (U = 1 eV on V)", "starting_structure": "a measured one from the Crystallography Open Database"}, "values": {"conductivity_W_per_m_K": 0.37, "conductivity_by_axis_W_per_m_K": {"a": 0.35, "b": 0.35, "c": 0.42}, "isotopically_pure_conductivity_W_per_m_K": 0.39, "conductivity_in_100_nm_grains_W_per_m_K": 0.35, "conductivity_by_axis_within_one_100_nm_grain_W_per_m_K": {"a": 0.34, "b": 0.34, "c": 0.38}, "frequency_below_which_heat_is_carried_in_100_nm_grains_cm-1": {"50%": 72, "90%": 225}, "percent_of_heat_by_the_lowest_three_branches_in_100_nm_grains": 23, "lattice_thermal_diffusivity_mm2_per_s": 0.23, "isochoric_heat_capacity_MJ_per_m3_K": 1.66, "heat_carriers": {"median_free_path_nm": 1.6, "median_speed_km_per_s": 0.88, "median_lifetime_ps": 2.4, "percent_of_heat_capacity_that_carries_half_the_heat": 4.3}, "frequency_below_which_heat_is_carried_cm-1": {"50%": 61, "90%": 211}, "percent_of_heat_by_frequency_cm-1": {"0 to 50": 44, "50 to 100": 12, "100 to 150": 17, "150 to 200": 14, "200 to 250": 7, "250 to 300": 1, "over 300": 4}, "percent_of_heat_by_branch": {"1": 7, "2": 21, "3": 2, "4": 0, "5": 3, "6": 2, "7 to 81": 65}, "modes_that_carry_the_most_heat": [{"branch": 2, "at": "q = (1/5, 0, 0)", "equivalent_wavevectors": 6, "frequency_cm-1": 18, "speed_km_per_s": 1.9, "lifetime_ps": 10, "percent_of_heat": 6.3}, {"branch": 1, "at": "q = (0, 0, 1/3)", "equivalent_wavevectors": 2, "frequency_cm-1": 9, "speed_km_per_s": 2.0, "lifetime_ps": 47, "percent_of_heat": 5.1}, {"branch": 2, "at": "q = (0, 0, 1/3)", "equivalent_wavevectors": 2, "frequency_cm-1": 9, "speed_km_per_s": 2.0, "lifetime_ps": 47, "percent_of_heat": 5.1}, {"branch": 2, "at": "q = (0, 1/5, 1/3)", "equivalent_wavevectors": 6, "frequency_cm-1": 18, "speed_km_per_s": 1.5, "lifetime_ps": 13, "percent_of_heat": 4.2}, {"branch": 2, "at": "q = (1/5, 0, 1/3)", "equivalent_wavevectors": 6, "frequency_cm-1": 19, "speed_km_per_s": 1.6, "lifetime_ps": 9.8, "percent_of_heat": 3.5}, {"branch": 5, "at": "q = (0, 0, 2/3)", "equivalent_wavevectors": 2, "frequency_cm-1": 31, "speed_km_per_s": 2.5, "lifetime_ps": 9.7, "percent_of_heat": 1.8}, {"branch": 1, "at": "q = (0, 1/5, 2/3)", "equivalent_wavevectors": 6, "frequency_cm-1": 19, "speed_km_per_s": 0.93, "lifetime_ps": 7.6, "percent_of_heat": 0.7}, {"branch": 7, "at": "q = (1/5, 0, 2/3)", "equivalent_wavevectors": 6, "frequency_cm-1": 37, "speed_km_per_s": 1.7, "lifetime_ps": 2.5, "percent_of_heat": 0.7}], "heat_capacity_weighted_anharmonic_linewidth_percent_of_frequency": 3.2, "that_linewidth_without_four_phonon_scattering_percent": 1.9, "cubic_forces_at_classical_thermal_displacements_percent_of_harmonic": 15, "four_phonon_percent_of_heat_carrying_phonons_scattering": 17, "tunnelling_percent_of_conductivity": 43}, "ground_state": {"method": "r²SCAN+U", "program": "dft", "energy_above_hull_meV_per_atom": 2, "magnetic_order": "ferromagnetic", "kind_of_order_is_decided_in_this_method": false}, "notes_on_the_results": {"notes": ["The conductivity would be 32% higher without four-phonon scattering, and unchanged in the relaxation-time approximation.", "Our own correction for the longest sound waves, which phono3py's mesh samples poorly, gives 3% of the conductivity.", "The grains' walls are taken to scatter every phonon. The conductivity in grains includes 0.16 W/(m K) of tunnelling, which was calculated again with the walls' scattering added to the modes' widths. The values by axis within one grain include tunnelling.", "Tunnelling isn't calculated again for the mean values without four-phonon scattering and with one isotope of each element, but is held at 0.16 W/(m K).", "By the fitted force constants, the lowest optical mode at Γ is 26 cm⁻¹, moving the atoms mostly perpendicular to c, with 99% of its kinetic energy on Tl; and the lowest mode of the waves that double the cell, at q = (1/2, 0, 1/2), is 20 cm⁻¹, moving the atoms mostly perpendicular to c, with 91% of its kinetic energy on Tl. Under 40 cm⁻¹ the fit can be off by tens of cm⁻¹, and can hide a weak instability. A mode can be low because its atoms are heavy, so these shares needn't show which atom is held most loosely.", "A separate calculation of its harmonic spectrum, by frozen waves, found no imaginary mode at its own wavevectors.", "The remaining notes are on the crystal's structure and ground state.", "The magnetic order is undecided, since the lowest states are too close to rank with confidence. The spins lie 9.2 Å or more apart and hardly couple, so they would be paramagnetic at all but the lowest temperatures."]}, "run_times": {"this_property": ["Drawing of randomly displaced supercells: 3 s on 4 vCPUs (Intel Xeon).", "r²SCAN+U single point, 56 runs (spin-polarised): from 38 s (81 atoms, 4 k-points) to 5.3 min (135 atoms, 4 k-points) on 16 vCPUs (Intel Xeon), summing to 1.9 h.", "PBEsol+U single point (27 atoms, 16 k-points, spin-polarised): 26 s on 4 vCPUs (Intel Xeon).", "PBEsol+U single point (27 atoms, 4×4×4 k-mesh, spin-polarised): 19 s on 16 vCPUs (Intel Xeon).", "PBEsol+U relaxation, 2 runs (27 atoms, spin-polarised): 18 s (4×4×4 k-mesh, 2 steps) and 33 s (50 k-points, 7 steps) on 16 vCPUs (Intel Xeon).", "PBEsol+U single point with band energies, 2 runs (27 atoms, 4×4×4 k-mesh, spin-polarised): 26 s (bands at 18 k-points) and 44 s (bands at 41 k-points) on 16 vCPUs (Intel Xeon).", "PBEsol+U DFPT permittivity and Born charges with their ground state (27 atoms, 50 k-points, further k-points of its own for the field's response, spin-polarised): 3.1 min on 16 vCPUs (Intel Xeon).", "phono3py and FourPhonon, phonon Boltzmann transport with three-phonon scattering and randomly sampled four-phonon processes, after a fit of force constants to given forces (27 atoms, 225 three-phonon q-points): 5.9 min on 16 vCPUs (AMD EPYC).", "Together these used 33 vCPU-hours."]}}